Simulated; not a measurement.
{"formula": "Ta3Mn8Si", "space_group": "P3m1", "property": "magnetic ground state among collinear orders", "method": {"name": "r²SCAN", "program": "dft", "known_error": "On metals of V to Ni other than oxides and halides in our tests, it told rightly whether a magnet has a net moment or is an antiferromagnet in 82 of 96, made strong magnets' net moments 14% too large on average, and gave moments to 13 of 22 that have no magnetic order. Its competing phases and elements may have used any of our builds. Put on one zero, their energies agreed within 0.13 meV per atom in nine of ten, but about one magnetic run in fifty ended in another state."}, "notes": ["The moments are spins alone, and a site's is that within a sphere whose radius is about 0.4 of its atom's shortest bond.", "A label such as Ta1 counts that element's sites, in the structure's order.", "The values with spin–orbit coupling rest on a further run, with no atom moved and the spins started along c. All the others leave it out.", "Plain r²SCAN's moments in the antiferromagnetic metals that we tested were about right where the measured ones are large, but 1 to 2 μB too high where those are about 2 μB or less. Plain r²SCAN also gives moments, small or large, to many metals that have no magnetic order."], "caution": "Some of these results are doubtful; see the notes after them.", "structure": {"cell": {"a": 4.881, "c": 7.84}, "sites": [["Ta", "1a", 0, 0, 0], ["Ta", "1a", 0, 0, 0.3712], ["Ta", "1b", "1/3", "2/3", 0.515], ["Mn", "1c", "2/3", "1/3", 0.428], ["Mn", "1c", "2/3", "1/3", 0.932], ["Mn", "3d", 0.4942, 0.5058, 0.18], ["Mn", "3d", 0.8373, 0.1627, 0.686], ["Si", "1b", "1/3", "2/3", 0.8709]], "relaxed_in": "r²SCAN", "starting_structure": "a calculated one from the Alexandria database"}, "values": {"magnetic_order": "antiferromagnetic", "kind_of_order_is_decided_in_this_method": true, "net_moment_μB_per_formula_unit": 0.0, "site_moments_μB": {"Ta1": [0.14, -0.14], "Ta2": [0.1, -0.1], "Ta3": [0.08, -0.08], "Mn1": [2.39, -2.39], "Mn2": [2.59, -2.59], "Mn3": [2.52, -2.52, 2.35, -2.35], "Mn4": [2.31, -2.31, 2.25, -2.25]}, "with_spin_orbit": {"sizes_of_spin_moments_μB": {"Mn": {"from": 2.25, "to": 2.59}}}, "without_it_on_the_same_k_points": {"sizes_of_spin_moments_μB": {"Mn": {"from": 2.25, "to": 2.59}}}, "list_of_orders": [{"order": "the ground state's order (spins opposed in 2/3 of the Mn3–Mn3 pairs at 2.36 Å, all of the Mn2–Mn4 pairs at 2.41 Å, all of the Mn1–Mn3 pairs at 2.43 Å, all of the Mn2–Mn3 pairs at 2.43 Å and none of the Mn1–Mn4 pairs at 2.48 Å)", "energy_meV_per_magnetic_atom": -78}, {"order": "spins opposed in 2/3 of the Mn3–Mn3 pairs at 2.36 Å, all of the Mn2–Mn4 pairs at 2.41 Å, all of the Mn1–Mn3 pairs at 2.43 Å, all of the Mn2–Mn3 pairs at 2.43 Å and all of the Mn1–Mn4 pairs at 2.48 Å", "energy_meV_per_magnetic_atom": -65}, {"order": "spins opposed in none of the Mn3–Mn3 pairs at 2.36 Å, all of the Mn2–Mn4 pairs at 2.41 Å, all of the Mn1–Mn3 pairs at 2.43 Å, none of the Mn2–Mn3 pairs at 2.43 Å and none of the Mn1–Mn4 pairs at 2.48 Å", "energy_meV_per_magnetic_atom": -24}, {"order": "spins opposed in none of the Mn3–Mn3 pairs at 2.36 Å, all of the Mn2–Mn4 pairs at 2.41 Å, none of the Mn1–Mn3 pairs at 2.43 Å, all of the Mn2–Mn3 pairs at 2.43 Å and none of the Mn1–Mn4 pairs at 2.48 Å", "energy_meV_per_magnetic_atom": 0}]}, "ground_state": {"method": "r²SCAN", "program": "dft", "energy_above_hull_meV_per_atom": 145}, "notes_on_the_results": {"notes": ["By their coarse meshes of k-points, the list's energies can be several meV off.", "Spins are opposed in 2/3 of the Mn3–Mn3 pairs at 2.36 Å and in 2/3 of the Mn4–Mn4 pairs at 2.38 Å.", "This is the lowest state found from 67 collinear starts. The list's distances and energies, per Mn, are from rougher runs with fewer k-points, on one structure close to the final one. With the two compared states relaxed and with the full k-points, this state lies 76 meV per Mn below the state that parallel spins led to. Some spins of a parallel start turned over by themselves, so there is no relaxed parallel state to compare with. The list leaves out further states, from −13.2 up.", "By our own fit to the orders' energies, the couplings compete. So a non-collinear order, which this search leaves out, may be lower.", "In its magnetic order, a distortion strains the crystal by up to 1.1% and shifts atoms by up to 0.08 Å, which is averaged out in the structure that is given."]}}